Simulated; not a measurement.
{"property": "binding of a point defect to a dislocation", "host": "Si", "host_structure": "diamond-cubic", "dislocation": "90° Shockley partial", "burgers_vector": "1/6⟨112⟩, 2.22 Å long", "line": "⟨110⟩", "glide_plane": "{111}", "form": "glide set, with the single-period reconstruction, which in r²SCAN lies 0.06 eV/Å above the lowest form found", "defect": "Pd in place of Si", "series": ["Substitutes for Si, and its vacancy, at the 90° Shockley partial (single period) in Si, by defect", "Pd in place of Si at the dislocations of Si, by dislocation", "Substitutional Pd at the 90° Shockley partial (single period) in diamond-cubic elements, by host"], "definition": "The defect's energy in the perfect crystal less that at its best place found at the core, each over the same cell without it, so that a positive value means attraction. The defect is defined by the atoms added and removed, and may take any shape. The main value has the Fermi level at the middle of each method's own gap, and on each side the charge that HSE06 makes stable there, among those found. The cores' own bands keep their filling.", "cell": "A periodic cell of 576 atoms, 15.4 Å long along the line, has two straight dislocations of opposite sign, joined by a ribbon of intrinsic stacking fault. Each lies 19 Å from the nearest other, and the cell was strained to cancel its mean stress, except along the line. One dislocation takes the defect.", "method": "Plane-wave PAW DFT in our DFT code, at 0 K, with no vibrations or spin–orbit coupling. Every run has a cutoff of 330 eV (the middle of its fade, and below the program's default for many elements) and Gaussian smearing of 0.01 eV. r²SCAN relaxed the structures, at its own lattice. The values in HSE06 and a dielectric-dependent r²SCAN hybrid (8.5% exact exchange, which is 1/ε∞ in r²SCAN) are single points on those. Each supercell's energy follows our DFT code's search for lower electronic states, magnetic ones included. The reference is a perfect supercell of 576 atoms with the same length along the line. Forces are under 0.02 eV/Å, at the k-point (¼, ¼, ¼). Charged cells have Kumagai and Oba's correction, with r²SCAN's static permittivity (a mean of 11.7), and the two cells are aligned by the potential at the atoms farthest from the cores. A charge counts only where our own test finds its carriers bound to the defect, and not spread through the cell or along a core. A carrier that only a hybrid's own relaxation would trap is missed.", "search": "At the core the learned potential PET-MAD made 64 relaxations, from unlike sites and from random leaps. At each charge of the main search another learned potential relaxed 44 starts. DFT relaxed 14 structures: the lowest of those and some sites picked for their strain or bonding, and at other charges its own lowest and some with a bond opened. The perfect crystal was searched likewise, with 6 in DFT.", "known_errors": "This kind of calculation missed its small check against measurements. In Si, r²SCAN binds neutral O 44% and neutral B 90% more strongly than measured, and neutral Au 53% more weakly, though measurements average over sites. A weaker check of sites, mostly against images of nitride alloys, passed with 9 of 10: in eight cases in GaN, AlN and diamond (four from one experiment) r²SCAN puts the solute on the observed side of the core, as its size alone would, and in GaN it picks the dislocation that gathers more Al, but not the one that gathers more Mg. Binding energies in other hosts, and the charge levels, are unchecked. In 15 repeats, a cell with 1.8 times the atoms changed r²SCAN's binding by 0.025 eV (3%) on average, and by up to 0.08 eV (20%) for a charged dopant in GaAs. In 5, a longer line changed it by 0.016 eV (1%) on average. In 29 random cases, two searches from different seeds, one twice as wide and neither with exchanges of atoms, gave main values within 0.05 eV in 25. For a vacancy and an interstitial in SiC they differed by 0.6 and 0.7 eV (19 and 66%). In 6 cases the energy at some charge differed by over 0.1 eV, so the other charges and the levels are less sure. On 67 bindings in 14 semiconductors, r²SCAN in VASP differed by 0.024 eV (2%) on average, and at most by 0.18 eV (43%), for Cu in InP. That leaves out five in which VASP ended in another spin state, and those in which it gave no value. In 58 tests of r²SCAN, PBEsol and RPBE on small cells, these settings gave forces within 0.5% of those at 600 eV with the default cores.", "charge": {"at_the_core": 0, "in_the_perfect_crystal": 0}, "binding_energy_eV": {"r²SCAN": 1.74, "HSE06": 1.88, "dielectric-dependent r²SCAN hybrid": 1.82}, "agreement": "All find attraction. They span 0.14 eV, or 8% of their mean size.", "by_charge": {"+2": {"r²SCAN at the core": "leaves holes in a band", "r²SCAN in the perfect crystal": "4 Si at 2.38–2.39 Å, 0.0 μB"}, "+1": {"r²SCAN at the core": "not calculated", "r²SCAN in the perfect crystal": "4 Si at 2.36–2.38 Å, 1.0 μB"}, "0": {"r²SCAN at the core": "4 Si at 2.33–2.43 Å, 0.0 μB", "r²SCAN in the perfect crystal": "4 Si at 2.34–2.36 Å, 0.0 μB", "binding_eV": {"r²SCAN": 1.74, "HSE06": 1.88}}, "−1": {"r²SCAN at the core": "4 Si at 2.31–2.39 Å, 1.0 μB", "r²SCAN in the perfect crystal": "4 Si at 2.32–2.35 Å, 1.0 μB", "binding_eV": {"r²SCAN": 1.76, "HSE06": 1.87}}, "−2": {"r²SCAN at the core": "4 Si at 2.31–2.39 Å, 0.0 μB, but not stable while the clean core is neutral, so the core itself may hold these carriers", "r²SCAN in the perfect crystal": "4 Si at 2.32 Å, 0.0 μB, and metastable, as freeing carriers to a band gains 0.24 eV"}}, "charge_levels": {"about": "Transitions between the charges that count, in eV above the perfect crystal's valence edge, so with no shallow, hydrogen-like ones. HSE06 has only the charges that r²SCAN makes stable in or near its gap, at the core or in the crystal. The core's are given only within the window in which the clean core stays neutral, as judged by the clean array's bands and by opening a bond to trap two carriers.", "r²SCAN": {"crystal's_gap": 0.77, "in_the_perfect_crystal": {"+1/0": 0.24, "0/−1": 0.66}, "window": [0.08, 0.59], "at_the_core": "none found", "binding_eV_with_the_Fermi_level_at_the_window's_ends": [1.58, 1.74]}, "HSE06": {"crystal's_gap": 1.15, "in_the_perfect_crystal": {"+2/+1": 0.07, "+1/0": 0.36, "0/−1": 0.87}, "window": [0.1, 0.98], "at_the_core": {"0/−1": 0.88}, "binding_eV_with_the_Fermi_level_at_the_window's_ends": [1.62, 1.87]}}, "by_place": {"about": "r²SCAN's binding at each unlike place that it relaxed, with the charge 0 there and in the perfect crystal. ", "columns": ["x from the core's middle (Å)", "y", "the clean site's volume (% over the crystal's)", "nearest atoms", "binding (eV)"], "rows": [[-0.8, -0.3, 0.0, "4 Si at 2.33–2.43 Å", 1.74], [1.0, -0.3, -1.2, "4 Si at 2.32–2.43 Å", 1.71], [-2.0, 0.2, 1.1, "4 Si at 2.31–2.44 Å", 1.16], [-0.6, -3.8, -6.1, "4 Si at 2.30–2.34 Å", 0.47], [0.5, 3.4, 6.3, "4 Si at 2.37–2.42 Å", 0.34], [-8.2, 10.0, 0.0, "4 Si at 2.34–2.36 Å", 0.17, "between the dislocations"]]}, "structures_in_r²SCAN": {"about": "Of the main states. Atoms are given in Å from the guest, with z along the line, and at the core y normal to {111}. The crystal's nearest neighbours are 2.36 Å apart. A Löwdin charge depends on its basis, and suits only a comparison of the two places.", "clean_core": {"period_ang": 3.85, "in_7.70_ang_of_line": {"rings_of_3_4_5_or_7_atoms": {"5": 2, "7": 6}, "atoms_without_their_four_usual_neighbours": {}}, "shortest_and_longest_bonds_ang": {"Si–Si": [2.31, 2.45]}, "least_and_greatest_bond_angle_deg": [97, 134]}, "at_the_core": {"ang_from_the_core's_middle": 0.8, "side": "level with its middle", "clean_site's_Voronoi_volume_percent_over_the_crystal's": 0.0, "clean_site's_neighbours": {"Si": 4}, "electron's_potential_energy_at_the_clean_site_over_the_far_atoms'_eV": -0.08, "nearest_atoms": "4 Si at 2.33–2.43 Å", "ang_off_its_site": 0.39, "host_atoms_that_moved_over_0.3_bonds": 0, "Lowdin_charge_e": 0.4, "moment_added_to_the_cell_muB": 0.0, "atoms": ["Pd 0.00 0.00 0.00", "Si -1.01 0.64 -2.00", "Si -0.68 -2.28 0.25", "Si -1.39 0.56 1.87", "Si 2.01 -0.18 -1.36", "Si 2.86 0.70 0.65", "Si 1.93 -0.20 2.71", "Si -0.85 3.03 -1.70", "Si 0.30 -3.23 -1.67", "Si -0.31 -0.23 3.72", "Si -0.93 2.96 2.11", "Si 2.47 -2.46 -1.55", "Si -3.40 -0.02 -1.82", "Si 0.31 -3.30 2.13", "Si 2.62 3.07 0.39", "Si -0.21 -0.20 -4.09", "Si 2.44 -2.46 2.35", "Si -3.66 -0.02 2.05", "Si -2.85 -3.13 0.22"]}, "in_the_perfect_crystal": {"nearest_atoms": "4 Si at 2.34–2.36 Å", "ang_off_its_site": 0.14, "host_atoms_that_moved_over_0.3_bonds": 0, "Lowdin_charge_e": 0.38, "moment_added_to_the_cell_muB": 0.0, "relaxation_volume_from_the_cell's_pressure_ang3": -2.1, "atoms": ["Pd 0.00 0.00 0.00", "Si -0.22 2.32 -0.19", "Si 1.21 -0.98 1.76", "Si -2.25 -0.68 -0.17", "Si 1.09 -0.87 -1.91", "Si -0.01 -0.08 3.63", "Si 2.09 3.01 -0.13", "Si -1.19 3.12 1.79", "Si -2.20 -3.08 -0.13", "Si -3.38 -0.02 1.79", "Si 3.36 -0.09 1.83", "Si -0.03 -0.05 -3.87", "Si 3.31 -0.07 -2.01", "Si 1.13 -3.29 1.84", "Si 1.10 -3.21 -2.02", "Si -1.22 3.17 -2.11", "Si -3.41 -0.01 -2.08"]}}, "run_times": ["r²SCAN relaxation of the host alone in the dipole's cell, with a search for lower electronic states, in our DFT code (576 atoms): 340 s on 32 vCPUs (AMD EPYC).", "a search of a defect's sites and shapes, with the learned potential PET-MAD, 2 runs (576 atoms): 329 to 460 s each on 16 vCPUs (AMD EPYC, Intel Xeon).", "r²SCAN relaxation of the defect in the dipole's cell, with a search for lower electronic states, in our DFT code, 14 runs (576 atoms): 39 to 152 s each on one H100.", "relaxations with a learned potential, and not DFT, 9 runs (576 atoms): 3 to 10 s each on one shared H100.", "HSE06 single point of the defect in the dipole's cell, with a search for lower electronic states, in our DFT code, 3 runs (576 atoms): 54 to 64 s each on one H100.", "HSE06 single point of the host alone in the dipole's cell, with a search for lower electronic states, in our DFT code (576 atoms): 47 s on one H200.", "r²SCAN relaxation of carriers that the clean core traps, in the dipole's cell, with a search for lower electronic states, in our DFT code, 2 runs (576 atoms): 328 to 1,663 s each on 32 vCPUs (AMD EPYC).", "dielectric-dependent r²SCAN hybrid single point of the defect in the dipole's cell, with a search for lower electronic states, in our DFT code (576 atoms): 69 s on one H100.", "dielectric-dependent r²SCAN hybrid single point of the host alone in the dipole's cell, with a search for lower electronic states, in our DFT code (576 atoms): 59 s on one H200.", "r²SCAN relaxation of the host alone in the perfect supercell, with a search for lower electronic states, in our DFT code (576 atoms): 321 s on 32 vCPUs (AMD EPYC).", "r²SCAN relaxation of the defect in the perfect supercell, with a search for lower electronic states, in our DFT code, 6 runs (576 atoms): 46 to 73 s each on one H100.", "HSE06 single point of the defect in the perfect supercell, with a search for lower electronic states, in our DFT code, 5 runs (576 atoms): 55 to 68 s each on one H100.", "HSE06 single point of the host alone in the perfect supercell, with a search for lower electronic states, in our DFT code (576 atoms): 47 s on one H100.", "dielectric-dependent r²SCAN hybrid single point of the defect in the perfect supercell, with a search for lower electronic states, in our DFT code (576 atoms): 93 s on one H100.", "dielectric-dependent r²SCAN hybrid single point of the host alone in the perfect supercell, with a search for lower electronic states, in our DFT code (576 atoms): 56 s on one H200."]}